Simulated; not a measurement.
{"formula": "Y3PtGa3Si2", "space_group": "P-62m", "property": "electric field gradients and quadrupole couplings", "method": {"name": "r²SCAN", "program": "dft", "known_error": "These runs use's own PAW data, which differ from the ground state's."}, "notes": ["The gradients are for atoms at rest. Vzz is the tensor's principal value of largest size. A coupling is the size of eQVzz/h, for the isotope's tabulated quadrupole moment Q (Stone, IAEA, INDC(NDS)-0833, 2021).", "Spin–orbit coupling is left out, which can move the gradients at and beside Pt. In our tests it moved some heavy elements' by next to nothing, and Bi's in Bi₂Se₃ by over half.", "We haven't compared a gradient at Pt with measurement, so the known error doesn't cover it."], "caution": "Some of these results are doubtful; see the notes after them.", "values": {"sites": {"Y": {"Vzz_1e21_V_per_m2": -2.07, "asymmetry": 0.16}, "Pt": {"Vzz_1e21_V_per_m2": 1.87, "asymmetry": 0.0, "Vzz_axis": "along c"}, "Ga": {"Vzz_1e21_V_per_m2": -6.0, "asymmetry": 0.1, "isotope": "69Ga", "quadrupole_coupling_size_MHz": 24.8, "highest_NQR_line_MHz": 12.4}, "Si": {"Vzz_1e21_V_per_m2": -4.96, "asymmetry": 0.0}}}, "structure": {"cell": {"a": 6.904, "c": 4.205}, "sites": [["Y", "3f", 0.4158, 0, 0], ["Pt", "1a", 0, 0, 0], ["Ga", "3g", 0.76, 0, 0.5], ["Si", "2d", "1/3", "2/3", 0.5]], "relaxed_in": "r²SCAN", "starting_structure": "a calculated one from the Alexandria database"}, "ground_state": {"method": "r²SCAN", "program": "dft", "energy_above_hull_meV_per_atom": 102, "magnetic_order": "none"}, "notes_on_the_results": {"notes": ["By Löwdin's projections in the DFT code, Pt's d orbitals hold 8.92 electrons, and dxy + dx²−y² − (dxz + dyz)/2 − dz² is +0.11, with z along the axis of Vzz. These counts move charge from anions to cations, so they compare only between sites with like neighbours, and to about 0.03 electron. A positive imbalance makes Vzz more positive, but uneven p orbitals, which aren't counted, often outweigh it.", "The gradient at Pt is what is left of large parts that cancel.", "At Y, Ga and Si, a coarser mesh of k-points may change the gradient by up to a quarter, or by 0.04 × 10²¹ V/m² where it is small."]}, "run_times": {"this_property": ["r²SCAN single point with electric field gradients (9 atoms, 2,880 k-points): 98 s on 4 vCPUs (Intel Xeon).", "r²SCAN single point with electric field gradients on a coarser k-mesh as a check (9 atoms, 1,215 k-points): 29 s on 4 vCPUs (Intel Xeon).", "r²SCAN single point (9 atoms, 588 k-points): 27 s on 4 vCPUs (AMD EPYC).", "Together these used 10 vCPU-minutes."]}}